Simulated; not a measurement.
{"formula": "Rh2CuZn8", "space_group": "Immm", "property": "plasma frequency and Fermi velocity", "method": {"name": "r²SCAN", "program": "The DFT code and BoltzTraP2 26.3.1", "known_error": "In our tests on 28 metals, its plasma frequencies missed the measured ones by 13% in the median and were mostly too high, most of all in the magnets Fe and FeSn, at 1.7 and 2.6 times the measured."}, "notes": ["BoltzTraP2 interpolated the bands from 578 irreducible k-points. The sums over the Fermi surface are at 300 K, without spin–orbit coupling. The plasma frequency is Drude's, unscreened. All electrons are taken to have one mean free path λ, which isn't calculated. Correlations that make electrons heavier are left out."], "structure": {"cell": {"a": 4.134, "b": 5.918, "c": 12.427}, "sites": [["Rh", "4i", 0, 0, 0.3057], ["Cu", "2a", 0, 0, 0], ["Zn", "4h", 0, 0.2139, 0.5], ["Zn", "4j", 0.5, 0, 0.1666], ["Zn", "8l", 0, 0.2787, 0.1406]], "relaxed_in": "r²SCAN", "starting_structure": "a calculated one from the Alexandria database"}, "values": {"plasma_frequency_eV": 5.28, "rms_fermi_velocity_1e5_m_per_s": 7.06, "resistivity_times_mean_free_path_1e-16_ohm_m2": 13.1, "lowest_plasma_frequency_eV": 3.6, "highest_plasma_frequency_eV": 6.13, "resistivity_times_mean_free_path_along_best_axis_1e-16_ohm_m2": 10.1, "resistivity_times_mean_free_path_along_worst_axis_1e-16_ohm_m2": 27.1}, "ground_state": {"method": "r²SCAN", "program": "dft", "energy_above_hull_meV_per_atom": 86, "magnetic_order": "none"}, "notes_on_the_results": {"notes": ["The plasma frequency is 6.13 eV along a, 5.77 along b and 3.60 along c, with a root mean square of 5.28. On their own k-mesh, these sums have 0.30 states per eV and atom at the Fermi level.", "The resistivity times λ is 10.1 × 10⁻¹⁶ Ω m² along a, 10.8 along b and 27.1 along c, with a harmonic mean of 13.1."]}, "run_times": {"this_property": ["r²SCAN single point with band energies, 5 runs (11 atoms, 320 k-points): from 9 s (bands at 93 k-points) to 40 s (bands at 320 k-points) on 16 vCPUs, summing to 97 s.", "BoltzTraP2, band interpolation and Boltzmann transport, 3 runs (11 atoms, 6 bands): from 9 s (249 irreducible k-points) to 11 s (93 irreducible k-points) on 4 vCPUs (AMD EPYC), summing to 29 s.", "Together these used 28 vCPU-minutes."]}}